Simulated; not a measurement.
{"material": "amorphous SiO₂/largely crystalline HfO₂ with an oxide layer of 75% Be and 25% Li", "family": "dipole layers between amorphous silica and largely crystalline hafnia", "design": {"dopant": "Li", "codopant": "Be", "share": 75}, "added_cations_1e14_per_cm2": {"Be": 5.44, "Li": 1.81}, "method": "Learned potentials made this structure. NEP89 quenched the two films, and PET-MAD relaxed them, and then, with every mass set to 25 u, melted the middle of the stack at 5000 K, held it at 3200 K for 4.5 ps, cooled it to 1400 K in 9 ps and then to 100 K, and relaxed it. r²SCAN at 500 eV (PAW, Γ point, dipole correction) then relaxed it for up to 12 steps, towards 0.12 eV/Å. Atoms tagged 0 stayed where the potentials put them, and those tagged 2 moved as one body. The undoped stacks' and crystalline oxides' values were calculated beforehand in the DFT code, with the same PAW files. A threshold shift is the vacuum step of a blank, which is the same stack with a layer of HfO₂, less this stack's.", "check_against_measurements": "This method missed its check: for six elements, differences between mean shifts were 0.32 V off, where 0.25 was allowed and predicting no change gives 0.44. That supports a large change's direction, and not its size. The other quantities are unchecked. No measured shift was compared for Be. No measured shift was compared for Li.", "limits": "There is no silicon channel, gate metal or fixed charge, and the layer was put at the interface by hand. The potentials have no explicit long-range electrostatics. PET-MAD's energies favour large dipoles more than r²SCAN's do, so it probably exaggerates differences between layers. The slab's free faces can set its gap. The melt's height is fixed by an assumed volume for each oxide, which the added thickness mostly repeats.", "note": "This is one small glass. Its step scatters from glass to glass by 0.6 to 1.2 V, depending on the layer, so only the mean of many is a prediction. A state's shares are as the DFT code divides it among the atoms, and another division would give other shares.", "zero_of_the_shifts": "The blank only adds HfO₂ to HfO₂, which should shift nothing, yet its vacuum step lies 0.26 ± 0.05 V from that of the stack with no layer, for an unknown cause. So the zero of these shifts is unsure by about that much, and those from the blank were mostly more negative than the measured ones. This layer's mean shift is negative from the blank and positive from the stack with no layer, so the calculation doesn't show which way it moves a threshold.", "threshold_shift_of_all_cells_V": {"mean": -0.21, "standard_error": 0.079, "cells": 128, "mean_from_the_stack_with_no_layer": 0.055}, "r2SCAN": {"vacuum_step_hafnia_less_silica_eV": -0.983, "slab_gap_eV": 4.519, "highest_filled_state_shares": {"O": 0.95, "Si": 0.0, "Hf": 0.05, "Be": 0.0, "Li": 0.0}, "lowest_empty_state_shares": {"O": 0.41, "Si": 0.0, "Hf": 0.59, "Be": 0.0, "Li": 0.0}, "threshold_shift_V": -0.945, "largest_force_left_eV_per_angstrom": 0.073, "dopants": {"Be": {"effective_coordination_number": 3.11, "oxygen_bond_angstrom": 1.571, "share_of_its_oxygens_on_Si": 0.53, "share_of_its_oxygens_on_Hf": 0.47}, "Li": {"effective_coordination_number": 2.76, "oxygen_bond_angstrom": 1.97, "share_of_its_oxygens_on_Si": 0.6, "share_of_its_oxygens_on_Hf": 0.4}}, "Si_O_Si_bridges": 43, "oxygens_on_one_Si": 10, "O_O_bonds": 0}, "structure_from_the_learned_potentials": {"cell_angstrom": [10.5, 10.5, 28.0], "elements": "O O O O Si O O Si Si Si O O Si O O O O Si Si O O O O O Si Si O Si O O O O O Si Si Si O Si Si Si Si O O O O O O Si O O O O O O O O O O Si Si Si O O Si O O Si O O O Si O O O O O Hf O O Hf O O O O Hf O O O O O O O Hf O Hf O Hf O O Hf O O Hf Hf Hf Hf O Hf Hf O O Hf O O Hf O O O O O O Hf Hf O Hf O O O O O Hf Hf Hf O O Hf O Hf O O Hf O O O O Be O O Be Be Be O O O Li Be O Li Be", "tags": "101101000001100010010001011001010111111110001101100101011110111010010001211112222122122111112211122211121112211212122121211121121212222212211222111111111111111", "positions_angstrom": [[1.021, 5.744, 11.072], [8.428, 9.501, 7.619], [1.326, 2.441, 9.786], [2.229, 7.034, 14.677], [6.46, 1.243, 6.143], [5.44, 7.445, 11.472], [7.334, 5.438, 5.86], [0.918, 10.482, 6.657], [5.293, 10.36, 8.388], [8.407, 6.592, 6.318], [3.147, 2.494, 6.226], [9.392, 4.716, 12.277], [6.889, 8.071, 11.365], [2.041, 4.934, 6.196], [6.105, 4.55, 8.11], [6.341, 0.931, 7.735], [4.753, 10.129, 9.905], [0.314, 2.493, 8.47], [7.405, 8.448, 8.315], [2.111, 9.894, 10.08], [0.814, 1.424, 7.38], [8.409, 8.034, 5.488], [5.873, 8.886, 7.926], [4.643, 5.267, 10.251], [0.693, 5.272, 7.064], [6.037, 0.177, 13.026], [6.155, 1.723, 12.36], [3.574, 0.929, 6.271], [9.287, 2.164, 8.863], [5.311, 2.76, 9.984], [3.861, 0.274, 7.747], [4.406, 10.406, 12.957], [2.281, 0.068, 5.759], [0.719, 9.398, 9.467], [3.508, 6.223, 14.021], [0.495, 4.897, 12.366], [7.305, 4.026, 11.026], [0.312, 6.372, 9.738], [9.178, 1.206, 10.187], [8.37, 5.292, 11.171], [3.036, 0.721, 13.373], [7.872, 6.982, 7.81], [10.147, 10.115, 5.709], [5.003, 0.852, 5.473], [6.873, 9.427, 12.264], [0.194, 7.951, 9.954], [0.218, 3.897, 7.729], [6.607, 2.499, 10.999], [2.326, 1.25, 11.934], [9.927, 5.966, 6.293], [1.153, 6.205, 8.292], [3.292, 7.608, 10.156], [7.592, 0.254, 5.483], [4.844, 6.922, 14.512], [3.555, 4.084, 8.237], [7.603, 1.328, 10.442], [3.447, 6.071, 12.421], [7.817, 6.734, 11.839], [1.102, 2.185, 11.415], [6.264, 4.364, 6.478], [4.143, 6.599, 11.029], [9.932, 10.328, 9.862], [9.287, 5.675, 9.849], [4.898, 4.13, 9.15], [10.034, 1.749, 11.488], [6.743, 2.852, 6.028], [3.355, 4.049, 6.611], [1.275, 3.494, 12.33], [0.94, 9.397, 7.861], [4.732, 4.597, 5.923], [8.635, 9.6, 6.01], [7.482, 8.466, 9.919], [4.599, 9.587, 20.712], [8.498, 7.965, 18.761], [8.304, 9.91, 16.779], [6.02, 4.334, 18.792], [9.923, 4.282, 17.298], [7.368, 0.841, 22.471], [2.07, 9.585, 20.505], [0.828, 2.587, 22.094], [7.368, 7.843, 22.483], [3.724, 6.214, 17.078], [7.368, 4.336, 22.478], [4.925, 4.341, 22.52], [4.528, 0.887, 17.15], [4.924, 7.835, 22.522], [4.603, 2.589, 20.706], [8.926, 6.078, 17.007], [8.492, 0.848, 18.888], [8.527, 4.319, 18.873], [3.262, 4.313, 18.828], [9.982, 7.699, 14.819], [6.073, 2.588, 22.1], [9.846, 9.587, 20.714], [4.684, 4.381, 17.328], [0.675, 5.502, 13.85], [7.113, 2.572, 18.408], [4.926, 0.84, 22.522], [7.319, 6.096, 20.522], [6.072, 9.587, 22.103], [8.55, 2.635, 16.955], [3.036, 7.93, 18.9], [9.758, 0.951, 17.286], [0.823, 6.088, 22.096], [1.892, 2.607, 18.373], [1.817, 9.494, 18.324], [0.739, 0.795, 18.662], [3.485, 7.838, 20.991], [6.067, 6.088, 22.103], [0.737, 4.318, 18.776], [1.083, 5.345, 16.538], [8.732, 7.839, 21.005], [3.234, 2.805, 16.708], [7.318, 9.589, 20.518], [7.344, 6.061, 18.385], [4.602, 6.09, 20.703], [10.18, 4.341, 22.525], [0.524, 2.537, 16.818], [2.121, 7.841, 22.469], [3.311, 0.965, 18.782], [9.848, 6.091, 20.71], [2.062, 6.155, 18.283], [7.02, 9.514, 18.433], [0.395, 9.859, 16.486], [3.488, 4.339, 20.988], [5.634, 9.644, 16.705], [5.962, 0.788, 18.613], [2.075, 2.59, 20.505], [6.027, 7.705, 18.362], [2.121, 4.335, 22.462], [5.376, 7.486, 16.353], [3.49, 0.838, 20.989], [8.736, 4.34, 21.003], [10.181, 0.839, 22.523], [9.85, 2.591, 20.711], [0.826, 9.585, 22.095], [0.704, 7.762, 17.902], [8.738, 0.839, 21.0], [2.121, 0.836, 22.459], [5.697, 2.588, 16.88], [9.497, 8.075, 16.687], [2.072, 6.094, 20.51], [10.179, 7.836, 22.527], [7.323, 2.594, 20.516], [1.953, 10.333, 14.151], [7.001, 9.644, 15.614], [2.904, 10.036, 16.678], [3.156, 4.715, 14.761], [3.184, 3.137, 15.121], [1.711, 5.397, 15.156], [1.748, 10.034, 15.596], [6.641, 0.143, 14.502], [3.475, 1.982, 14.261], [7.254, 8.022, 15.618], [8.199, 7.258, 14.131], [3.458, 9.115, 10.071], [6.22, 5.665, 16.682], [3.276, 0.941, 10.143], [0.718, 7.039, 14.301]]}, "structure_after_r2SCAN": {"cell_angstrom": [10.5, 10.5, 28.0], "elements": "O O O O Si O O Si Si Si O O Si O O O O Si Si O O O O O Si Si O Si O O O O O Si Si Si O Si Si Si Si O O O O O O Si O O O O O O O O O O Si Si Si O O Si O O Si O O O Si O O O O O Hf O O Hf O O O O Hf O O O O O O O Hf O Hf O Hf O O Hf O O Hf Hf Hf Hf O Hf Hf O O Hf O O Hf O O O O O O Hf Hf O Hf O O O O O Hf Hf Hf O O Hf O Hf O O Hf O O O O Be O O Be Be Be O O O Li Be O Li Be", "tags": "101101000001100010010001011001010111111110001101100101011110111010010001211112222122122111112211122211121112211212122121211121121212222212211222111111111111111", "positions_angstrom": [[1.101, 5.765, 11.036], [8.428, 9.501, 7.619], [1.345, 2.511, 9.761], [2.426, 7.31, 14.509], [6.46, 1.243, 6.143], [5.524, 7.53, 11.272], [7.334, 5.438, 5.86], [0.918, 10.482, 6.657], [5.293, 10.36, 8.388], [8.407, 6.592, 6.318], [3.147, 2.494, 6.226], [9.461, 4.864, 12.332], [6.961, 8.167, 11.336], [2.041, 4.934, 6.196], [6.105, 4.55, 8.11], [6.341, 0.931, 7.735], [4.754, 10.176, 9.904], [0.314, 2.493, 8.47], [7.405, 8.448, 8.315], [2.105, 9.949, 10.088], [0.814, 1.424, 7.38], [8.409, 8.034, 5.488], [5.873, 8.886, 7.926], [4.651, 5.298, 10.212], [0.693, 5.272, 7.064], [6.156, 0.333, 12.973], [6.215, 1.883, 12.35], [3.574, 0.929, 6.271], [9.287, 2.164, 8.863], [5.365, 2.8, 9.983], [3.861, 0.274, 7.747], [4.531, 10.563, 12.959], [2.281, 0.068, 5.759], [0.724, 9.423, 9.471], [3.738, 6.524, 13.905], [0.574, 5.002, 12.375], [7.374, 4.119, 11.043], [0.352, 6.401, 9.735], [9.215, 1.226, 10.204], [8.427, 5.39, 11.208], [3.199, 0.971, 13.283], [7.872, 6.982, 7.81], [10.147, 10.115, 5.709], [5.003, 0.852, 5.473], [6.919, 9.522, 12.233], [0.232, 7.974, 9.976], [0.218, 3.897, 7.729], [6.676, 2.604, 10.985], [2.494, 1.435, 11.826], [9.927, 5.966, 6.293], [1.153, 6.205, 8.292], [3.328, 7.669, 10.026], [7.592, 0.254, 5.483], [5.059, 7.276, 14.354], [3.555, 4.084, 8.237], [7.649, 1.393, 10.474], [3.574, 6.257, 12.336], [7.88, 6.843, 11.85], [1.167, 2.273, 11.394], [6.264, 4.364, 6.478], [4.208, 6.691, 10.901], [9.928, 10.336, 9.862], [9.33, 5.718, 9.87], [4.898, 4.13, 9.15], [10.118, 1.768, 11.476], [6.743, 2.852, 6.028], [3.355, 4.049, 6.611], [1.273, 3.558, 12.357], [0.94, 9.397, 7.861], [4.732, 4.597, 5.923], [8.635, 9.6, 6.01], [7.579, 8.55, 9.902], [4.898, 10.023, 20.535], [8.775, 8.387, 18.578], [8.548, 10.318, 16.616], [6.295, 4.751, 18.612], [10.198, 4.686, 17.151], [7.667, 1.277, 22.295], [2.369, 10.021, 20.329], [1.127, 3.023, 21.917], [7.667, 8.279, 22.306], [3.986, 6.624, 16.908], [7.667, 4.772, 22.301], [5.224, 4.777, 22.343], [4.804, 1.284, 16.998], [5.224, 8.271, 22.346], [4.903, 3.025, 20.53], [9.198, 6.471, 16.848], [8.78, 1.278, 18.715], [8.802, 4.731, 18.705], [3.543, 4.727, 18.646], [10.213, 8.017, 14.666], [6.372, 3.024, 21.924], [10.146, 10.023, 20.538], [4.956, 4.781, 17.152], [0.855, 5.711, 13.791], [7.393, 2.985, 18.233], [5.225, 1.276, 22.346], [7.618, 6.532, 20.346], [6.371, 10.023, 21.927], [8.822, 3.049, 16.783], [3.325, 8.361, 18.72], [10.031, 1.365, 17.121], [1.122, 6.524, 21.92], [2.166, 3.017, 18.211], [2.087, 9.899, 18.176], [1.015, 1.213, 18.494], [3.784, 8.273, 20.815], [6.367, 6.524, 21.927], [1.006, 4.719, 18.635], [1.359, 5.75, 16.422], [9.031, 8.275, 20.828], [3.508, 3.156, 16.558], [7.617, 10.025, 20.342], [7.61, 6.465, 18.205], [4.901, 6.526, 20.527], [10.479, 4.777, 22.348], [0.803, 2.95, 16.658], [2.42, 8.277, 22.293], [3.599, 1.376, 18.625], [10.147, 6.527, 20.534], [2.335, 6.572, 18.128], [7.278, 9.913, 18.276], [0.63, 10.231, 16.356], [3.787, 4.775, 20.812], [5.877, 10.015, 16.581], [6.248, 1.204, 18.444], [2.374, 3.026, 20.329], [6.297, 8.091, 18.207], [2.42, 4.77, 22.286], [5.607, 7.878, 16.205], [3.789, 1.274, 20.812], [9.035, 4.776, 20.827], [10.48, 1.275, 22.346], [10.15, 3.027, 20.534], [1.126, 10.021, 21.919], [0.977, 8.161, 17.756], [9.037, 1.275, 20.824], [2.42, 1.272, 22.283], [5.972, 2.992, 16.713], [9.755, 8.47, 16.533], [2.371, 6.53, 20.333], [10.478, 8.272, 22.35], [7.622, 3.029, 20.34], [2.069, 10.63, 14.033], [7.279, 9.978, 15.514], [3.15, 10.45, 16.517], [3.416, 5.025, 14.671], [3.436, 3.441, 14.99], [1.96, 5.711, 15.042], [1.961, 10.396, 15.49], [6.866, 0.41, 14.388], [3.654, 2.262, 14.122], [7.519, 8.378, 15.512], [8.414, 7.545, 14.057], [3.458, 9.179, 10.036], [6.474, 6.068, 16.506], [3.268, 1.001, 10.055], [0.91, 7.29, 14.158]]}, "run_times": ["melt and quench of 2 cells with the learned potential PET-MAD, 64 runs (159 atoms): 2,230 to 5,603 s each on 4 vCPUs (AMD EPYC, Intel Xeon).", "r²SCAN relaxation, 128 runs (159 atoms): 107 to 1,411 s each on 16 vCPUs (AMD EPYC, Intel Xeon).", "HSE06 single point, 4 runs (159 atoms): 487 to 757 s each on 16 vCPUs (AMD EPYC, Intel Xeon)."]}